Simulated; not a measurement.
{"formula": "K2Fe2NpO6", "space_group": "Cm", "property": "relaxed structure and formation energy", "method": {"name": "r²SCAN+U (U = 2.5 eV on Fe)", "program": "dft", "known_error": "On oxides and halides with a U in our tests, it missed measured formation enthalpies by 0.03 eV per atom and volumes by 1% on average."}, "notes": ["A learned potential took the relaxation's first steps, and DFT finished it. No distortion of lower symmetry was looked for, except any that an order of spins or orbitals brings, so the crystal may be unstable against one.", "The values with spin–orbit coupling rest on a further run, with no atom moved and the spins started along c. All the others leave it out. With Pa to Cm we haven't tested the coupling's effect on the formation energy against measurement, and it can differ much between functionals and between programs.", "The hull is built from a list of measured and predicted phases of these elements, in the same method. Most of those were relaxed by a learned potential and then loosely by DFT, which in a few left the potential's cell as it was.", "The energies of the metals with a U, and of O₂, F₂ and Cl₂, each have a shift that is fitted to measured formation enthalpies.", "A label such as O1 counts that element's sites, in the structure's order.", "The formation energy is relative to bcc K, Fe's fitted energy, α-Np and O₂'s fitted energy.", "Our list of phases has no other structure of this formula, so none was compared.", "A partly filled 5f shell has several states in r²SCAN, and a calculation can end in one that is up to 0.1 eV per atom above the lowest, with another gap and another ranking of the magnetic orders. An order of the 5f electrons can distort a crystal far more here than it really does: in our tests it strained a cubic one by 3.5%.", "The moments on neptunium are the spins alone, without the orbital moment, which opposes the spin and is usually as large or larger. The real moments on neptunium, and their order, may be quite different, or they may vanish.", "Neptunium has no stable isotope, so this crystal is radioactive.", "Its gap is called direct or indirect in the zone of the magnetic cell, which is twice as large as the crystal's primitive cell and folds its bands. r²SCAN puts the filled 5f levels of neptunium too high and the empty ones too low, so the real gap may be much wider than r²SCAN's, as it was by 1.5 to 2 eV in our tests of three dioxides.", "With spin–orbit coupling a gap in r²SCAN+U is usually too narrow, so it needn't be nearer the real one than the gap without.", "r²SCAN+U can choose the wrong magnetic order, or give one to a crystal that really has none."], "caution": "Some of these results are doubtful; see the notes after them.", "structure": {"cell": {"a": 5.596, "b": 9.445, "c": 6.617, "beta": 109.33}, "sites": [["K", "4b", 0, 0.1773, 0], ["Fe", "4b", 0.0078, 0.3372, 0.4956], ["Np", "2a", 0.9953, 0, 0.4993], ["O", "2a", 0.2676, 0, 0.3344], ["O", "2a", 0.7517, 0, 0.6802], ["O", "4b", 0.2094, 0.1666, 0.6721], ["O", "4b", 0.2779, 0.3401, 0.3171]], "relaxed_in": "r²SCAN+U (U = 2.5 eV on Fe)", "before_relaxation": {"source": "a calculated one from the Alexandria database", "space_group": "C2/m", "cell": {"a": 5.66, "b": 9.607, "c": 6.688, "beta": 109.79}, "sites": [["K", "4g", 0, 0.1758, 0], ["Fe", "4h", 0, 0.3351, 0.5], ["Np", "2c", 0, 0, 0.5], ["O", "4i", 0.2545, 0, 0.33], ["O", "8j", 0.2162, 0.1614, 0.6779]]}}, "values": {"formation_energy_eV_per_atom": -2.234, "energy_above_hull_meV_per_atom": 109, "band_gap_eV": 1.42, "gap_is_direct": false, "least_direct_gap_eV": 1.44, "density_g_per_cm3": 5.26, "volume_Å3_per_atom": 15.0, "magnetic_order": "antiferromagnetic", "kind_of_order_is_decided_in_this_method": true, "net_moment_μB_per_formula_unit": 0.0, "formation_energy_with_spin_orbit_eV_per_atom": -2.259, "band_gap_with_spin_orbit_eV": 1.19, "dimensions_of_bonding": 3, "is_polar": true, "nearest_neighbours_Å": {"Np–O": 2.06, "Fe–O": 2.09, "K–O": 2.65}, "neighbours": {"K": "6 O at 2.65 to 2.79 Å", "Fe": "6 O at 2.09 to 2.33 Å [FeO₆ octahedron, uneven bonds, angles 80 to 99°]", "Np": "6 O at 2.06 to 2.15 Å [NpO₆ octahedron, angles 84 to 99°]", "O1, O2, O3 and O4": "2 Fe at 2.09 to 2.33 Å, 1 Np at 2.06 to 2.15 Å and 2 K at 2.65 to 2.79 Å"}, "shortest_distances_of_other_pairs_Å": {"Fe–Fe": 3.07, "K–K": 3.12, "Fe–Np": 3.12, "K–Fe": 3.56, "K–Np": 3.7}, "lowest_mixture_of_other_formulas": [{"formula": "KFeO2", "space_group": "Pbca", "share_of_atoms": 0.727, "formation_energy_eV_per_atom": -1.802, "structure_is_from": "the Materials Project"}, {"formula": "NpO2", "space_group": "Fm-3m", "share_of_atoms": 0.273, "formation_energy_eV_per_atom": -3.787, "structure_is_from": "the Materials Project"}], "energy_above_that_mixture_meV_per_atom": 109}, "notes_on_the_results": {"notes": ["The crystal's relaxation began in space group C2/m with 11 atoms in the primitive cell, and didn't keep that symmetry.", "Through its 6 O, Fe shares edges with 3 Fe and 3 Np. Through its 6 O, Np shares edges with 6 Fe. That count leaves out K.", "Occupations of the d shells' natural orbitals, out of 1 for each spin, with U = 2.5 eV on Fe: Fe, majority 1.00 × 2, 0.99 × 3 and minority 0.94, 0.15, 0.09, 0.04 × 2.", "The electrons with a U may settle in several states, and this is the lowest that a search found in this cell. The orbitals with a U have less symmetry than the starting structure, and the atoms were free to follow."]}, "run_times": {"relaxation_and_ground_state": ["The learned potential PET-OMat, first guess at the structure, which DFT may not use (11 atoms): 12 s on 4 vCPUs (AMD EPYC).", "r²SCAN+U single point, 32 runs: from 19 s (11 atoms, 36 k-points, light settings) to 2.6 min (22 atoms, 18 k-points, spin-polarised, light settings) on 4 vCPUs (Intel Xeon), summing to 35 min.", "r²SCAN+U single point, 3 runs (spin-polarised): from 18 s (11 atoms, 240 k-points) to 8.1 min (22 atoms, 120 k-points) on 16 vCPUs, summing to 9.4 min.", "r²SCAN+U search for the lowest filling of the orbitals, 3 runs (spin-polarised, light settings): from 75 s (22 atoms, 12 k-points) to 2.1 min (11 atoms, 18 k-points) on 4 vCPUs (Intel Xeon), summing to 4.8 min.", "r²SCAN+U relaxation, 7 runs (spin-polarised): from 35 s (11 atoms, 63 k-points, 7 steps) to 12 min (22 atoms, 32 k-points, 16 steps) on 16 vCPUs, summing to 30 min.", "r²SCAN+U single point with band energies, 3 runs (22 atoms, spin-polarised): from 14 s (24 k-points, bands at 13 k-points) to 3.6 min (120 k-points, bands at 129 k-points) on 16 vCPUs, summing to 5.9 min.", "r²SCAN+U+SOC single point with band energies (22 atoms, 24 k-points, bands at 13 k-points): 2.6 min on 16 vCPUs (AMD EPYC).", "r²SCAN+U+SOC single point with band energies (22 atoms, 24 k-points, with a search for the band edges over many further k-points): 52 min on 32 vCPUs (Intel Xeon).", "Together these used 44 vCPU-hours."]}}